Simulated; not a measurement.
{"formula": "NdScO3", "space_group": "Pnma", "property": "the elastic constants, and the bulk, shear and Young's moduli", "method": {"name": "small strains, starting from the crystal as relaxed in rev-vdW-DF2", "program": "VASP 6.6.1", "run_in": "rev-vdW-DF2", "as_run": ["VASP strained the relaxed crystal, in rev-vdW-DF2."], "in_general": "The cell is strained slightly along each independent direction, its atoms are relaxed, and the elastic constants are read from the stresses, in the ground state's own method and magnetic order. The moduli are Hill's means for a dense polycrystal at 0 K. They say how a perfect crystal gives at first, and nothing of when it yields or breaks. Our DFT code, VASP or ABINIT gives the forces and stresses, and our own scripts fit the constants to them. Outside our DFT code they also relax the atoms, and they correct VASP's stress for its cutoff.", "caveats": ["Our PAW files hold the 4f electrons of Nd in the core, as those of a trivalent ion, so its 4f moments and levels are left out unless a method treats that shell by name."]}, "notes": ["VASP strained the relaxed crystal, in rev-vdW-DF2."], "structure": {"cell": {"a": 5.803, "b": 8.013, "c": 5.576}, "sites": [["Nd", "4c", 0.0569, 0.25, 0.4845], ["Sc", "4a", 0, 0, 0], ["O", "4c", 0.4602, 0.25, 0.6085], ["O", "8d", 0.1998, 0.5572, 0.6985]], "relaxed_in": "rev-vdW-DF2", "starting_structure": "a measured one from the Crystallography Open Database"}, "values": {"bulk_modulus_in_GPa": 168, "shear_modulus_in_GPa": 85, "Young's_modulus_in_GPa": 218}, "notes_on_the_results": {"notes": ["Elastic constants in GPa (atoms relaxed under strains of about 1%, x along a and y in the plane of a and b): C₁₁ = 277, C₁₂ = 111, C₁₃ = 127, C₂₂ = 258, C₂₃ = 111, C₃₃ = 280, C₄₄ = 86.3, C₅₅ = 83.0, C₆₆ = 103.", "A polycrystal, by Hill's mean: bulk modulus 168 GPa, shear modulus 85.0 GPa, Young's modulus 218 GPa, Poisson's ratio 0.28."]}, "run_times": {"this_calculation": ["The learned potential PET-OMat, finite-difference Hessian to precondition DFT's relaxation, 7 runs (20 atoms): 12 to 14 s each on 4 vCPUs (AMD EPYC), summing to 89 s.", "VASP, rev-vdW-DF2 relaxation in a fixed cell for the elastic constants, 7 runs (20 atoms, 72 k-points): from 2.8 min (2 steps) to 6.7 min (3 steps) on 32 vCPUs, summing to 34 min.", "Together these used 18 vCPU-hours."]}}